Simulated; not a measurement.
{"step": "Si2Cl6* → SiCl2SiCl3* + Cl*", "covered_by": "Me-amd*, 4 in the cell, or 2.6 a nm²", "abbreviations": {"Me-amd": "N,N'-dimethylacetamidinate, C4H9N2"}, "face": "CoSi(100)", "about": "Part of a network of reactions for the thermal atomic layer deposition of CoSi on itself. The slab was cut from the crystal at rev-vdW-DF2's lattice (a = 4.419 Å), and is 7.5 Å thick, with its lowest 50% of atoms held and Co and Si outermost. In rev-vdW-DF2 it had the lowest surface energy, by only 1 to 3%, of 29 endings of 6 low-index faces that aren't polar, each in its smallest cell, at chemical potentials midway between those of the film's equilibria with its two neighbouring solids. In rev-vdW-DF2's tests of this slab with Cl, CO and an adatom, a finer k-mesh than the energies' moved an energy of adsorption by up to 0.008 eV (0.5%), a wider cell (where the site was the same) by 0.005 eV (0.3%), and more held layers by 0.01 eV (0.7%), where the percentages are of those energies' mean size. The clean slab has no moment in rev-vdW-DF2, but r²SCAN+rVV10 has a magnetic state that is 20 meV an atom lower, which isn't used.", "method": "Plane-wave PAW DFT in our DFT code. rev-vdW-DF2 made the structures and vibrations, from starts that learned potentials proposed, and r²SCAN+rVV10, optB88-vdW and RPBE are single points on those structures. optB88-vdW is close kin to rev-vdW-DF2, so their agreement shows little. RPBE has no dispersion, so it binds large fragments too weakly, to the slab and to each other. A star marks what is adsorbed. Energies are electronic, with no zero-point energy unless they say so. PET-MAD ran with D3 dispersion. The slab is Co64Si64, with its lowest 64 atoms held, in a cell of 1.56 nm² by 27.5 Å, with a dipole correction. Its k-mesh is 2×2 shifted for structures and 2×2 shifted for energies, which are extrapolated from a Gaussian smearing of 0.2 eV. Each energy had a search for lower electronic states. rev-vdW-DF2's also tested for a magnet, and the other methods have spin only where it found one. In a bond or a structure the slab's atoms are marked (s) and the layer's (l), and z is from the slab's highest atom under the layer alone. Atoms count as bonded within 1.22 times the sum of their covalent radii plus 0.1 Å, and hollows of different stacking aren't told apart. Wavenumbers are with the slab held still, so by the reduced mass the stretch of a bond to one of its atoms is too low, by up to about half where that atom is much the lighter. The layer is held still too, so the stretch of a heavy atom's bond to one of its light atoms can be several times too low. The layer's copies are spectators, and whatever the equation names is added to them. Every structure has that same count, which stay whole on the slab but are arranged anew, and its energy is taken against the layer alone, as its own search arranged it, which needn't be the lowest way. What is added can squeeze the spectators into the rest of a small cell, which can cost more than on a wide face at this coverage. Only a metal atom that is added, bare or in a complex, may bond to spectators, and not if one of its ligands is their like. Any other bond to one counts as another species, and so as another step. Whether such a layer would form, or last at a process's temperature, isn't tested here. Each reactant and product is at its lowest found, in a cell of its own with the whole layer. But Si2Cl6* was sought by landing the free molecule, so a lower form may lie behind a barrier. A path may pass through such a form, and the values still count from the given one.", "the_layer_alone_in_rev-vdW-DF2": {"copies_by_their_bonds": {"N to 1 Co; N to 1 Si": 4}}, "search": "The learned potential PET-MAD began 18 scans and 40 guesses with the bonds half made, tried tops in 96 further arrangements of the spectators, and refined the lowest. DFT tried 2 of its lowest paths, and a lower one may exist. Moves between sites, of the spectators too, are taken to be faster than the step.", "known_errors": ["Against 15 barriers of small molecules on Ru, Rh, Ir and NiAl, derived from measurements (three are those of functionals that match molecular beams, one of them RPBE), the mean absolute error was 0.41 eV (46% of the mean size) in rev-vdW-DF2, 0.50 (55%) in r²SCAN+rVV10, 0.35 (39%) in optB88-vdW and 0.16 (18%) in RPBE. On average rev-vdW-DF2 put the 7 from the gas 0.56 eV (77%) too low, the 5 splittings on the surface 0.29 eV (31%) too low and the 3 recombinations 0.28 eV (22%) too high. In rev-vdW-DF2, 29 differences between them of over 0.2 eV (0.87 on average) were 58% off, and 86% had the right sign. So rev-vdW-DF2 missed our pass mark (0.2 eV and 25%, with differences under 50% off and 85% right in sign). RPBE met it. Trends between faces are barely tested. No measured case had a halogen, a precursor or a large ligand, or was on Mo or a silicide.", "That check is of clean faces. Among spectators only two values were checked, water's binding among O on Ru and CO's barrier to burning among O on Rh (with 0.44 of a layer, against the measured 0.5), and the mean absolute error was 0.18 eV (20% of the mean size) in rev-vdW-DF2, 0.33 (37%) in r²SCAN+rVV10, 0.18 (21%) in optB88-vdW and 0.27 (30%) in RPBE. These are too few for a pass.", "A lower arrangement may exist. A fragment that is no step's reactant has seldom had such a start.", "Of 161 random states and tops on covered faces, a search twice as long from another seed found one lower by over 0.1 eV for 29 (18%), by 1.12 eV at most, and only a higher one for 25. It found one for 1 of the 2 that had none.", "In 14 random cases with no spin in the narrower cells, VASP's r²SCAN+rVV10 gave the saddles' heights over their two ends within 0.008 eV of this program's on average (1.0% of their mean size), and 0.04 eV at worst."], "outcome": "The top is a saddle that was converged on DFT's forces, with a negative curvature along its mode. DFT relaxations from its two sides gave the structures before and after it. Those could stop at 0.05 eV/Å, so either may be a shelf and no true minimum.", "top_above_the_reactants_eV": {"covered": {"rev-vdW-DF2": 0.13, "r²SCAN+rVV10": 0.17, "optB88-vdW": 0.08, "RPBE": 0.1, "range": "0.09 eV, 75% of their mean size (0.09 eV without RPBE)"}, "clean": {"rev-vdW-DF2": 0.16, "r²SCAN+rVV10": 0.21, "optB88-vdW": 0.11, "RPBE": 0.09}}, "top_above_the_free_molecule_eV": {"covered": {"rev-vdW-DF2": -1.21, "r²SCAN+rVV10": -1.31, "optB88-vdW": -1.41, "RPBE": 2.2, "range": "3.61 eV, 236% of their mean size (0.20 eV without RPBE)", "signs": "differ, but only by RPBE's"}, "clean": {"rev-vdW-DF2": -1.58, "r²SCAN+rVV10": -1.65, "optB88-vdW": -1.67, "RPBE": 0.23}}, "rise_of_the_top_from_the_clean_face_eV": {"rev-vdW-DF2": 0.37, "r²SCAN+rVV10": 0.34, "optB88-vdW": 0.25, "RPBE": 1.96, "range": "1.71 eV, 234% of their mean size (0.12 eV without RPBE)", "signs": "agree"}, "entrance": "PET-MAD pressed the molecule through the layer onto the slab and lifted it off in several ways, and DFT relaxed only the highest point of the lowest one or two, with the height of its centre held and springs that keep its bonds from stretching far, which can raise it. A point whose layer then moved by over 0.8 Å is passed over, so the easiest way in may be lower. It lay 6.3 Å from the slab, and at 0.39 eV against the free molecule in rev-vdW-DF2. It was still 1.5 Å above the layer there, so that energy probably comes from bending the molecule or rearranging the layer, which weren't told apart. It may be a real cost of getting ready to bind, or may be the search's. The layer moved by up to 0.7 Å in that relaxation, so a point further in may lie higher.", "rates": {"about": "By transition-state theory, at kT/h over the highest in free energy of the top and the two sides, with no tunnelling, diffusion or count of equivalent paths. Where two fragments meet, a constant is per site, and is to be multiplied by both coverages. The adsorbate's atoms vibrate harmonically on a rigid slab, with imaginary modes and those under 50 cm⁻¹ raised to that, which understates the entropy of what is loosely bound. They leave out the layer's own vibrations and the entropy of its arrangements. The products apart have no energy here, so no rise to them is counted.", "°C": [200, 300, 400], "forward": {"rev-vdW-DF2_zero_point_change_to_the_top_eV": -0.01, "rev-vdW-DF2_prefactor_over_the_top_at_300_°C_per_s": "3.9e+12", "log10_rate_constant_per_s": {"rev-vdW-DF2": [11.3, 11.5, 11.7], "r²SCAN+rVV10": [10.9, 11.2, 11.4], "optB88-vdW": [11.8, 12.0, 12.1], "RPBE": [11.6, 11.8, 12.0], "range": [0.9, 0.8, 0.7], "range_without_RPBE": [0.9, 0.8, 0.7]}}, "from_the_gas": {"about": "Of an ideal gas that is trapped at every collision, and then either leaves or takes this step, on 15 sites a nm². It assumes a free way to where the path begins, which may be a ready hole in the layer, so the real chance may be orders of magnitude lower.", "collisions_per_site_and_s_at_10_Pa": [4900.0, 4500.0, 4100.0], "log10_chance_per_collision_if_the_way_in_is_free": {"rev-vdW-DF2": [0.0, 0.0, 0.0], "r²SCAN+rVV10": [0.0, 0.0, 0.0], "optB88-vdW": [0.0, 0.0, 0.0], "RPBE": [-29.7, -25.4, -22.4], "range": [29.7, 25.4, 22.4], "range_without_RPBE": [0.0, 0.0, 0.0]}}}, "in_rev-vdW-DF2": {"apart": {"Si2Cl6*": "Si to 1 Co; Cl to 1 Co (×2)"}, "along_the_path": {"before": {"eV_against_the_top_on_the_structures_mesh": -0.13, "parting_Si2–Cl3_Å": 2.31, "bonded": "Si to 1 Co; Cl to 1 Co (×2)"}, "top": {"eV_against_the_top_on_the_structures_mesh": 0.0, "parting_Si2–Cl3_Å": 2.73, "bonded": "Si to 1 Co; Cl to 1 Co"}, "after": {"eV_against_the_top_on_the_structures_mesh": -0.01, "parting_Si2–Cl3_Å": 3.08, "bonded": "Si to 1 Co; Cl to 1 Co"}}, "at_the_top": {"bonds_to_the_slab_Å": {"Si2–Co(s)": [2.28], "Cl3–Co(s)": [2.26]}, "own_bonds_Å": {"Cl1–Si2": 2.17, "Si2–Cl4": 2.21, "Si2–Si5": 2.41, "Si5–Cl6": 2.08, "Si5–Cl7": 2.1, "Si5–Cl8": 2.09}, "bader_charge_e": -0.99, "bader_charges_e": {"Cl1": -0.72, "Si2": 1.34, "Cl3": -0.58, "Cl4": -0.7, "Si5": 1.88, "Cl6": -0.73, "Cl7": -0.74, "Cl8": -0.73}, "work_function_eV": {"the_layer_alone": 2.69, "with_it": 4.08}, "wavenumbers_cm-1": "22 34 55 61 75 91 94 112 121 133 147 159 177 183 198 204 236 248 340 350 408 497 505 526", "to_the_nearest_spectators_Å": ["Cl3–H(l) 2.48", "Cl1–H(l) 2.49", "Cl4–H(l) 2.55"], "structure_Å": "Cl1 0.00 0.00 2.91; Si2 1.85 -0.87 2.19; Cl3 0.22 -3.05 1.96; Cl4 3.21 0.79 2.71; Si5 2.24 -1.72 4.42; Cl6 2.52 -0.20 5.81; Cl7 3.97 -2.90 4.61; Cl8 0.70 -2.82 5.30; Co(s) 2.54 -0.59 0.04; Co(s) -0.42 -3.61 -0.14; H(l) -0.99 -4.98 2.92; H(l) -2.22 1.10 2.65; H(l) 1.60 2.58 1.84"}}, "notes": ["Some of the clean face's values are from a cell of another width.", "In RPBE the reactant lies above the free molecule at this structure, so barriers and rates from that state mean little there."], "doubts": ["Some of these results are doubtful; see the notes after them."], "notes_on_the_results": {"doubts": ["In rev-vdW-DF2 2 of 5 starts of Si2Cl6* on the clean face didn't stay as they were. The lowest of those became SiCl2SiCl3* + Cl*, 0.03 eV above the given state, which may be short-lived.", "On a rigid slab the saddle has no imaginary mode, so its lowest one is left out of the rates."]}, "run_times": ["a search for a fragment's layers with the learned potential PET-MAD (248 atoms): 10,028 s on 16 vCPUs (AMD EPYC).", "anneals by molecular dynamics, and relaxations with a learned potential, and not DFT (188 atoms): 56 s on one shared H100.", "relaxations with a learned potential, and not DFT (188 atoms): 2 s on one shared H100.", "rev-vdW-DF2 relaxation of a slab in our DFT code, 4 runs (188 atoms): 474 to 707 s each on 16 vCPUs (AMD EPYC).", "rev-vdW-DF2 single point on a slab in our DFT code, with a search for lower electronic states, 3 runs (188 to 196 atoms): 62 to 2,279 s each on 16 vCPUs (AMD EPYC, Intel Xeon).", "a search for a fragment's poses with the learned potential PET-MAD (136 atoms): 1,127 s on 16 vCPUs (AMD EPYC).", "a search for a step's saddles with the learned potential PET-MAD, 2 runs (136 to 196 atoms): 977 to 3,973 s each on 16 vCPUs (AMD EPYC, Intel Xeon).", "a search for a fragment's poses among spectators with the learned potential PET-MAD (196 atoms): 3,679 s on 16 vCPUs (AMD EPYC).", "rev-vdW-DF2 search for a saddle and its ends in our DFT code, with the learned potential PET-MAD choosing the steps (196 atoms): 1,435 s on 16 vCPUs (Intel Xeon).", "r²SCAN+rVV10 single point on a slab in our DFT code, with a search for lower electronic states, 2 runs (188 to 196 atoms): 328 to 589 s each on 16 vCPUs (AMD EPYC).", "optB88-vdW single point on a slab in our DFT code, with a search for lower electronic states, 2 runs (188 to 196 atoms): 65 to 97 s each on 16 vCPUs (AMD EPYC).", "RPBE single point on a slab in our DFT code, with a search for lower electronic states, 2 runs (188 to 196 atoms): 69 to 190 s each on 16 vCPUs (AMD EPYC, Intel Xeon).", "rev-vdW-DF2 force constants of an adsorbate by finite differences in our DFT code, 2 runs (196 atoms): 816 to 1,133 s each on 16 vCPUs (AMD EPYC, Intel Xeon)."]}